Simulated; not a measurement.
{"formula": "Cs6PoCl4", "space_group": "Cmcm", "property": "Bader charges", "method": {"name": "r²SCAN+rVV10, with Bader's analysis of the density", "program": "our DFT code", "known_error": "In our tests on over 100 crystals, our DFT code's and VASP's mean charges of an element differed by 0.01 e in the median, and by about 0.3 e at most, in perchlorates, where our DFT code's match a calculation with all the electrons."}, "notes": ["Sites are numbered by element in the order of the structure's list, and are given only where an element's atoms differ by 0.05 e or more.", "A Bader charge is not an oxidation state: in a salt it's usually smaller, and in an alloy it also counts how the atoms share the space.", "Our own script averages the atoms' charges, and gives any maximum of the density on a bond between two like atoms of a non-metal or metalloid to those atoms.", "The values leave out spin–orbit coupling.", "The remaining notes are on the crystal's structure and ground state.", "Nearly all the compounds of Po from which the hull is built are copies of like elements' compounds, so a missing competing phase is likelier than usual.", "Without spin–orbit coupling, the gap in r²SCAN+rVV10 of a compound of Pb, Bi or Po can be far wider than the real one, as it is in PbTe and Bi₂Te₃.", "With spin–orbit coupling a gap in r²SCAN+rVV10 is usually too narrow, so it needn't be nearer the real one than the gap without."], "caution": "The crystal's structure or ground state is in some doubt; see the notes after the results.", "values": {"mean_charges_e": {"Cs": 0.81, "Po": -1.42, "Cl": -0.86}, "charges_of_unlike_sites_e": {"Cs1": 0.85, "Cs2": 0.75, "Cs3": 0.84, "Cs4": 0.78}, "mean_basin_volumes_Å3": {"Cs": 41.7, "Po": 72.3, "Cl": 39.3}}, "structure": {"cell": {"a": 5.26, "b": 14.621, "c": 25.582}, "sites": [["Cs", "4a", 0, 0, 0], ["Cs", "4c", 0, 0.1454, 0.25], ["Cs", "8f", 0, 0.2689, 0.5887], ["Cs", "8f", 0, 0.4451, 0.1601], ["Po", "4c", 0, 0.8311, 0.25], ["Cl", "8f", 0, 0.0882, 0.1222], ["Cl", "8f", 0, 0.3581, 0.0372]], "relaxed_in": "r²SCAN+rVV10", "starting_structure": "a guess, made by putting other elements into another crystal's structure, with its cell estimated from like compounds, by learned potentials and a fit to DFT's volumes"}, "ground_state": {"method": "r²SCAN+rVV10", "program": "our DFT code", "energy_above_hull_meV_per_atom": 56, "magnetic_order": "none"}, "notes_on_the_results": {"notes": ["The basins leave out 2% of the cell, where the density is under 0.001 electrons per bohr³.", "The remaining notes are on the crystal's structure and ground state.", "The crystal's relaxation moved far from the starting structure."]}, "run_times": {"this_property": ["Our DFT code, r²SCAN+rVV10 single point with Bader charges (22 atoms, 40 k-points): 22 s on 16 vCPUs (Intel Xeon)."]}}